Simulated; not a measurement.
{"step": "Co(tmeda)* → Co(CH3N(CH2)CH2CH2N(CH3)CH3)* + H*", "abbreviations": {"tmeda": "tetramethylethylenediamine, C6H16N2"}, "face": "CoSi(100)", "about": "Part of a network of reactions for the thermal atomic layer deposition of CoSi on itself. The slab was cut from the crystal at rev-vdW-DF2's lattice (a = 4.419 Å), and is 7.5 Å thick, with its lowest 50% of atoms held and Co and Si outermost. In rev-vdW-DF2 it had the lowest surface energy, by only 1 to 3%, of 29 endings of 6 low-index faces that aren't polar, each in its smallest cell, at chemical potentials midway between those of the film's equilibria with its two neighbouring solids. In rev-vdW-DF2's tests of this slab with Cl, CO and an adatom, a finer k-mesh than the energies' moved an energy of adsorption by up to 0.008 eV (0.5%), a wider cell (where the site was the same) by 0.005 eV (0.3%), and more held layers by 0.01 eV (0.7%), where the percentages are of those energies' mean size. The clean slab has no moment in rev-vdW-DF2, but r²SCAN+rVV10 has a magnetic state that is 20 meV an atom lower, which isn't used.", "method": "Plane-wave PAW DFT in our DFT code. rev-vdW-DF2 made the structures and vibrations, from starts that learned potentials proposed, and r²SCAN+rVV10, optB88-vdW and RPBE are single points on those structures. optB88-vdW is close kin to rev-vdW-DF2, so their agreement shows little, and RPBE has no dispersion, so it binds large fragments too weakly. A star marks what is adsorbed. Each fragment is alone in its cell on a clean face, where a film that grows is crowded and rough. Energies are electronic, with no zero-point energy unless they say so. The slab is Co48Si48, with its lowest 48 atoms held, in a cell of 1.17 nm² by 25 Å, with a dipole correction. Its k-mesh is 2×2 shifted for structures and 3×3 for energies, which are extrapolated from a Gaussian smearing of 0.2 eV. Each energy had a search for lower electronic states. rev-vdW-DF2's also tested for a magnet, and the other methods have spin only where it found one. Wavenumbers are with the slab held still, so by the reduced mass the stretch of a bond to one of its atoms is too low, by up to about half where that atom is much the lighter. Reactants and products are each at their lowest found, and apart, from runs that aren't among those timed here. Atoms count as bonded within 1.22 times the sum of their covalent radii plus 0.1 Å, and hollows of different stacking aren't told apart.", "search": "The learned potential PET-MAD began 18 scans and 40 guesses with the bonds half made, and refined the lowest, which it also tried at 24 other places. Another learned potential climbed from 32 copies of the lowest tops. DFT tried 3 of the lowest paths, and a lower one may exist. Moves between sites and conformers are taken to be faster than the step. One calculator jumped between all these structures, which is the likely cause of any warning on its trajectory's energy.", "known_errors": ["Against 15 barriers of small molecules on Ru, Rh, Ir and NiAl, derived from measurements (three are those of functionals that match molecular beams, one of them RPBE), the mean absolute error was 0.41 eV (46% of the mean size) in rev-vdW-DF2, 0.50 (55%) in r²SCAN+rVV10, 0.35 (39%) in optB88-vdW and 0.16 (18%) in RPBE. On average rev-vdW-DF2 put the 7 from the gas 0.56 eV (77%) too low, the 5 splittings on the surface 0.29 eV (31%) too low and the 3 recombinations 0.28 eV (22%) too high. In rev-vdW-DF2, 29 differences between them of over 0.2 eV (0.87 on average) were 58% off, and 86% had the right sign. So rev-vdW-DF2 missed our pass mark (0.2 eV and 25%, with differences under 50% off and 85% right in sign). RPBE met it. Trends between faces are barely tested. No measured case had a halogen, a precursor or a large ligand, or was on Mo or a silicide.", "In all 26 whole reactions that were checked against tabulated enthalpies (of metal halides, carbonyls and RuO₄), all four methods put the way from the gaseous precursor to the film too far uphill, by a mean 1.6 to 1.9 eV a molecule (47% to 57% of the mean size). Their spread doesn't show this error, and how it's shared among the steps is unknown.", "A random 162 steps were searched again on PET-MAD alone, about three times as hard and from another seed. In rev-vdW-DF2 its top was over 0.1 eV lower (about 14% of a typical barrier) in 24, and that much higher in 11. Only 10 of the lower ones were converged saddles that lead to the products, and those were at most 0.5 eV lower.", "As a test of the program alone, VASP made r²SCAN+rVV10 single points on the same structures for 1099 steps of smaller fragments without spin. Its barriers differed from our DFT code's by a mean 0.004 eV (0.6% of their mean size), and by at most 0.03."], "outcome": "The top is a saddle that was converged on DFT's forces, with a negative curvature along its mode. DFT relaxations from its two sides gave the structures before and after it. Those could stop at 0.05 eV/Å, so either may be a shelf and no true minimum.", "top_above_the_reactants_eV": {"rev-vdW-DF2": 0.52, "r²SCAN+rVV10": 0.47, "optB88-vdW": 0.61, "RPBE": 0.72, "range": "0.25 eV, 43% of their mean size (0.14 eV without RPBE)"}, "reaction_energy_eV": {"rev-vdW-DF2": -0.17, "r²SCAN+rVV10": -0.21, "optB88-vdW": -0.14, "RPBE": -0.06, "range": "0.15 eV, 103% of their mean size (0.07 eV without RPBE)", "signs": "agree"}, "rates": {"about": "By transition-state theory, at kT/h over the highest in free energy of the top and the two sides, with no tunnelling, diffusion or count of equivalent paths. Where two fragments meet, a constant is per site, and is to be multiplied by both coverages. The adsorbate's atoms vibrate harmonically on a rigid slab, with imaginary modes and those under 50 cm⁻¹ raised to that, which understates the entropy of what is loosely bound.", "°C": [200, 300, 400], "forward": {"rev-vdW-DF2_zero_point_change_to_the_top_eV": -0.14, "rev-vdW-DF2_prefactor_over_the_top_at_300_°C_per_s": "1.3e+12", "log10_rate_constant_per_s": {"rev-vdW-DF2": [8.0, 8.7, 9.3], "r²SCAN+rVV10": [8.6, 9.2, 9.7], "optB88-vdW": [7.0, 7.9, 8.6], "RPBE": [5.9, 7.0, 7.8], "range": [2.7, 2.2, 1.9], "range_without_RPBE": [1.6, 1.3, 1.1]}}, "backward": {"rev-vdW-DF2_zero_point_change_to_the_top_eV": -0.01, "rev-vdW-DF2_prefactor_over_the_top_at_300_°C_per_s": "5.3e+12", "log10_rate_constant_per_s": {"rev-vdW-DF2": [5.4, 6.7, 7.6], "r²SCAN+rVV10": [5.6, 6.9, 7.8], "optB88-vdW": [4.9, 6.3, 7.3], "RPBE": [4.6, 6.0, 7.0], "range": [1.0, 0.9, 0.8], "range_without_RPBE": [0.7, 0.6, 0.5]}}}, "in_rev-vdW-DF2": {"apart": {"Co(tmeda)*": "Co to 2 Co and 2 Si", "Co(CH3N(CH2)CH2CH2N(CH3)CH3)*": "Co to 2 Co and 2 Si; C to 1 Co", "H*": "H to 1 Co and 1 Si"}, "along_the_path": {"before": {"eV_against_the_top_on_the_structures_mesh": -0.52, "parting_C18–H19_Å": 1.11, "bonded": "Co to 2 Co and 2 Si"}, "top": {"eV_against_the_top_on_the_structures_mesh": 0.0, "parting_C18–H19_Å": 1.55, "bonded": "Co to 2 Co and 2 Si; C to 1 Co; H to 1 Co"}, "after": {"eV_against_the_top_on_the_structures_mesh": -0.13, "parting_C18–H19_Å": 2.04, "bonded": "Co to 2 Co and 2 Si; C to 1 Co; H to 1 Co and 1 Si"}}, "at_the_top": {"bonds_to_the_slab_Å": {"Co1–Si(s)": [2.17, 2.24], "Co1–Co(s)": [2.61, 2.63], "C18–Co(s)": [2.07], "H19–Co(s)": [1.5]}, "own_bonds_Å": {"Co1–N6": 2.14, "C2–N6": 1.48, "N6–C7": 1.48, "N6–C11": 1.49, "C11–C14": 1.51, "Co1–N17": 2.03, "C14–N17": 1.5, "N17–C18": 1.49, "N17–C22": 1.48}, "bader_charge_e": -0.14, "bader_charges_e": {"Co1": 0.01, "C2": 0.29, "N6": -0.93, "C7": 0.29, "C11": 0.3, "C14": 0.29, "N17": -0.93, "C18": 0.12, "C22": 0.29}, "work_function_eV": {"clean": 4.79, "with_it": 3.07}, "d_band_centre_of_the_bonded_atoms_when_clean_eV": -1.2, "largest_move_of_a_slab_atom_Å": 0.22, "wavenumbers_cm-1": "740i 70 73 81 135 157 167 173 181 208 231 244 258 270 291 337 359 365 435 443 455 475 503 586 587 752 781 829 917 929 954 987 999 1030 1054 1065 1099 1115 1140 1157 1183 1214 1221 1254 1260 1330 1352 1368 1395 1401 1407 1413 1416 1424 1428 1433 1435 1442 1457 1953 2789 2846 2871 2878 2891 2900 2941 2967 2993 2995 3003 3004 3010 3030 3049", "structure_Å": "Co1 0.00 0.00 1.27; C2 -1.77 -0.86 3.51; H3 -0.91 -1.52 3.63; H4 -2.50 -1.39 2.87; H5 -2.23 -0.66 4.50; N6 -1.39 0.40 2.84; C7 -2.63 1.17 2.60; H8 -3.17 1.34 3.55; H9 -2.39 2.13 2.13; H10 -3.30 0.59 1.93; C11 -0.53 1.25 3.72; H12 -1.07 1.49 4.66; H13 -0.35 2.19 3.17; C14 0.77 0.54 4.04; H15 1.48 1.24 4.51; H16 0.59 -0.27 4.75; N17 1.35 -0.04 2.79; C18 2.38 0.85 2.18; H19 3.07 -0.12 1.19; H20 2.03 1.89 2.21; H21 3.33 0.79 2.75; C22 1.93 -1.37 3.11; H23 2.30 -1.86 2.20; H24 2.76 -1.26 3.83; H25 1.15 -2.02 3.53; Co(s) -1.52 0.05 -0.87; Si(s) 0.63 -0.91 -0.68; Si(s) -0.02 1.79 0.05; Co(s) 2.27 0.58 0.13"}}, "run_times": ["a search for a fragment's poses with the learned potential PET-MAD (121 atoms): 1,159 s on 16 vCPUs (AMD EPYC).", "a search for a step's saddles with the learned potential PET-MAD (121 atoms): 1,267 s on 16 vCPUs (AMD EPYC).", "rev-vdW-DF2 search for a saddle and its ends in our DFT code, with the learned potential PET-MAD choosing the steps (121 atoms): 1,122 s on 16 vCPUs (AMD EPYC).", "rev-vdW-DF2 relaxation of a slab in our DFT code (96 atoms): 26 s on 16 vCPUs (AMD EPYC).", "rev-vdW-DF2 single point on a slab in our DFT code, with a search for lower electronic states, 3 runs (96 to 121 atoms): 18 to 771 s each on 16 vCPUs (AMD EPYC).", "r²SCAN+rVV10 single point on a slab in our DFT code, with a search for lower electronic states, 2 runs (96 to 121 atoms): 173 to 311 s each on 16 vCPUs (AMD EPYC).", "optB88-vdW single point on a slab in our DFT code, with a search for lower electronic states, 2 runs (96 to 121 atoms): 42 to 69 s each on 16 vCPUs (AMD EPYC).", "RPBE single point on a slab in our DFT code, with a search for lower electronic states, 2 runs (96 to 121 atoms): 36 to 71 s each on 16 vCPUs (AMD EPYC).", "searches for saddles and their ends with a learned potential, and not DFT (121 atoms): 9 s on one shared H100.", "rev-vdW-DF2 force constants of an adsorbate by finite differences in our DFT code, 5 runs (121 atoms): 522 to 1,096 s each on 16 vCPUs (AMD EPYC)."]}